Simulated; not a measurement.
{"formula": "BaSrSi", "space_group": "Pnma", "property": "orbital make-up of the electronic states", "method": {"name": "r²SCAN, with Löwdin's projections of the states", "program": "our DFT code", "known_error": "In our tests on 61 crystals, our DFT code and VASP agreed within 0.05 eV on a centre and 1 point on a share nine times in ten, but another choice of orbitals often changes a share by 10 to 60% of itself, and typically moves a centre by 0.1 eV, or by 0.3 for an early metal's d and 0.7 for a metal's p."}, "notes": ["Our DFT code projects the states on free atoms' orbitals, made orthogonal by Löwdin's method, and our own script averages over energy, so counts and shares are approximate.", "A shell's centre is the mean energy of the middle 80% of its filled states, over all its element's atoms, and its marks are the means around their 10% and 90% points. Its count includes its share of the bonds, so a formally empty shell has one too.", "Energies are from the valence-band top, and states are counted down to −17 eV. A shell may have gaps between its marks, so its centre is a mean and needn't be a level. Weight in a distant band can pull a mark far out, and the centre too.", "The shares of the highest filled and the lowest empty state are means over any states that are degenerate with them. Those within 0.3 eV can differ, since a flatter band nearby can outweigh that state.", "The rest of the states lies in shells that aren't named, such as most elements' outer s, or in no orbital, as between the atoms. Most metals' empty p shells aren't projected on, so their neighbours' counts and shares take in part of that weight.", "The empty d shells of Ba and Sr are projected on for the shares, and not for the counts.", "The d shells of Ba and Sr are wide enough to take in part of the neighbours' states, so their weight in the filled states can be too high.", "These states are calculated without spin–orbit coupling, which would split Ba 5p."], "values": {"filled_shells": {"Ba 5p": {"electrons_per_atom": 6.0, "centre_eV": -13.55, "lower_mark_eV": -13.8, "upper_mark_eV": -13.4}, "Si 3p": {"electrons_per_atom": 4.3, "centre_eV": -0.76, "lower_mark_eV": -1.7, "upper_mark_eV": -0.2}}, "shares_within_0.3_eV_of_the_valence_band_top_percent": {"Si 3p": 63, "Ba 5d": 16, "Sr 4d": 15, "the rest": 7}, "shares_within_0.3_eV_of_the_conduction_band_bottom_percent": {"Ba 5d": 48, "Sr 4d": 30, "Si 3p": 9, "the rest": 13}, "shares_of_the_highest_filled_state_percent": {"Si 3p": 78, "Sr 4d": 9, "Ba 5d": 8, "the rest": 5}, "shares_of_the_lowest_empty_state_percent": {"Sr 4d": 46, "Ba 5d": 33, "Si 3p": 8, "the rest": 13}}, "structure": {"cell": {"a": 8.121, "b": 5.326, "c": 10.083}, "sites": [["Ba", "4c", 0.1496, 0.25, 0.0822], ["Sr", "4c", 0.0128, 0.25, 0.6653], ["Si", "4c", 0.2355, 0.25, 0.4001]], "relaxed_in": "r²SCAN", "starting_structure": "a calculated one from the Alexandria database"}, "ground_state": {"method": "r²SCAN", "program": "our DFT code", "energy_above_hull_meV_per_atom": 62, "magnetic_order": "none"}, "notes_on_the_results": {"notes": ["The highest energy at which Ba 5p holds most of the states is −13.32 eV, and the next band begins 6.60 eV above that.", "The remaining notes are on the crystal's structure and ground state.", "The crystal lies 62 meV per atom above another structure of this formula, one built by analogy with a form of BaCaSi, in space group Pnma too but with its atoms arranged differently.", "At its size, the gap in r²SCAN is typically 20 to 40% too narrow, by our tests, and can be under half the real one."]}, "run_times": {"this_property": ["Our DFT code, r²SCAN single point with density of states, 2 runs (12 atoms, 72 k-points, 462-point k-mesh for the density of states): 30 s each on 16 vCPUs (AMD EPYC).", "Of these, the runs added for the analysis of the shells (methods run: r²SCAN) used 8.0 vCPU-minutes.", "Of these, the runs added for the analysis of the band edges (methods run: r²SCAN) used 8.0 vCPU-minutes.", "A calculation may also rest on runs that weren't added for it."]}}